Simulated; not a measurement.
{"formula": "Ca2Ni3RhSn4", "space_group": "P-4m2", "property": "relaxed structure and formation energy", "method": {"name": "r²SCAN", "program": "dft", "known_error": "On magnetic metals in our tests, it missed measured formation enthalpies by 0.08 eV per atom and volumes by 2% on average. Its competing phases and elements may have used any of our builds. Put on one zero, their energies agreed within 0.13 meV per atom in nine of ten, but about one magnetic run in fifty ended in another state."}, "notes": ["A learned potential took the relaxation's first steps, and DFT finished it. No distortion of lower symmetry was looked for, except any that an order of spins or orbitals brings, so the crystal may be unstable against one.", "The values with spin–orbit coupling rest on a further run, with no atom moved and the spins started along c. All the others leave it out.", "The hull is built from a list of measured and predicted phases of these elements, in the same method. Most of those were relaxed by a learned potential and then loosely by DFT, which in a few left the potential's cell as it was.", "In our tests the cohesive energies of 22 transition metals missed by 0.4 eV per atom on average, and a compound carries its elements' errors in proportion.", "The states at the Fermi level are averaged over about 0.1 eV.", "A label such as Ni1 counts that element's sites, in the structure's order.", "The formation energy is relative to fcc Ca, ferromagnetic fcc Ni, fcc Rh and grey Sn.", "Our list of phases has no other structure of this formula, so none was compared.", "r²SCAN puts grey tin, the reference for Sn, about 0.1 eV per atom too far below white tin, the metal (against the real difference in Mehl et al., arXiv:2010.07168). So a metal's formation energy can be about 0.1 eV too high for each Sn atom, as our fit to measured intermetallics also finds, with a wide scatter. That changes its energy above the hull only where elemental Sn is a competing phase."], "caution": "Some of these results are doubtful; see the notes after them.", "values": {"formation_energy_eV_per_atom": -0.457, "energy_above_hull_meV_per_atom": 37, "cohesive_energy_eV_per_atom": 4.12, "band_gap_eV": 0.0, "states_at_fermi_level_per_eV_per_atom": 0.48, "unenhanced_sommerfeld_coefficient_mJ_per_K2_per_mol_of_atoms": 1.14, "density_g_per_cm3": 6.93, "volume_Å3_per_atom": 19.98, "magnetic_order": "ferromagnetic", "kind_of_order_is_decided_in_this_method": false, "net_moment_μB_per_formula_unit": 0.41, "formation_energy_with_spin_orbit_eV_per_atom": -0.456, "band_gap_with_spin_orbit_eV": 0.0, "states_at_fermi_level_with_spin_orbit_per_eV_per_atom": 0.49, "dimensions_of_bonding": 3, "is_polar": false, "nearest_neighbours_Å": {"Ni–Sn": 2.51, "Rh–Sn": 2.59, "Ca–Sn": 3.3}, "neighbours": {"Ca": "8 Sn (4 at 3.30 and 4 at 3.44 Å), 6 Ni (4 at 3.33 and 2 at 3.40 Å) and 2 Rh at 3.40 Å [1 more Sn at 4.02 Å]", "Ni1": "4 Sn at 2.59 Å, 4 Rh at 3.07 Å and 4 Ca at 3.40 Å", "Ni2": "5 Sn (1 at 2.51 and 4 at 2.57 Å) and 4 Ca at 3.33 Å", "Rh": "4 Sn at 2.59 Å, 4 Ni at 3.07 Å and 4 Ca at 3.40 Å", "Sn1 and Sn2": "4 Ni at 2.57 Å, 4 Sn at 3.07 Å and 4 Ca at 3.44 Å [distorted cuboctahedron]", "Sn3": "3 Ni (1 at 2.51 and 2 at 2.59 Å), 2 Rh at 2.59 Å and 4 Ca at 3.30 Å"}, "lowest_mixture_of_other_formulas": [{"formula": "CaNi4Sn2", "space_group": "I4/mcm", "share_of_atoms": 0.42, "formation_energy_eV_per_atom": -0.316, "structure_is_from": "the Materials Project"}, {"formula": "CaRhSn2", "space_group": "Cmcm", "share_of_atoms": 0.4, "formation_energy_eV_per_atom": -0.697, "structure_is_from": "the Materials Project"}, {"formula": "Ni3Sn2", "space_group": "Pnma", "share_of_atoms": 0.1, "formation_energy_eV_per_atom": -0.215, "structure_is_from": "the Materials Project"}, {"formula": "CaSn", "space_group": "Cmcm", "share_of_atoms": 0.08, "formation_energy_eV_per_atom": -0.75, "structure_is_from": "the Materials Project"}], "energy_above_that_mixture_meV_per_atom": 37}, "structure": {"cell": {"a": 4.346, "c": 10.578}, "sites": [["Ca", "2g", 0, 0.5, 0.2474], ["Ni", "1a", 0, 0, 0], ["Ni", "2g", 0, 0.5, 0.6302], ["Rh", "1b", 0.5, 0.5, 0], ["Sn", "1c", 0.5, 0.5, 0.5], ["Sn", "1d", 0, 0, 0.5], ["Sn", "2g", 0, 0.5, 0.867]], "relaxed_in": "r²SCAN", "before_relaxation": {"source": "a calculated one from the Alexandria database", "space_group": "P-4m2", "cell": {"a": 4.361, "c": 10.797}, "sites": [["Ca", "2g", 0, 0.5, 0.2487], ["Ni", "1a", 0, 0, 0], ["Ni", "2g", 0, 0.5, 0.6322], ["Rh", "1b", 0.5, 0.5, 0], ["Sn", "1c", 0.5, 0.5, 0.5], ["Sn", "1d", 0, 0, 0.5], ["Sn", "2g", 0, 0.5, 0.8662]]}}, "notes_on_the_results": {"notes": ["The magnetic order is undecided, since the lowest states are too close to rank with confidence. DFT often gives a metal weak moments that the real one lacks, so this one's may not be real."]}, "run_times": {"relaxation_and_ground_state": ["The learned potential PET-OMat, first guess at the structure, which DFT may not use (10 atoms): 7 s on 4 vCPUs (AMD EPYC).", "r²SCAN single point, 7 runs (10 atoms): from 18 s (64 k-points, spin-polarised) to 62 s (432 k-points, spin-polarised) on 4 vCPUs (AMD EPYC), summing to 3.6 min.", "r²SCAN single point, 7 runs (spin-polarised): from 21 s (20 atoms, 100 k-points, light settings) to 54 s (20 atoms, 256 k-points) on 16 vCPUs (AMD EPYC), summing to 3.7 min.", "r²SCAN relaxation, 2 runs (10 atoms, 196 k-points, spin-polarised, 5 steps): 25 to 26 s each on 16 vCPUs (AMD EPYC).", "r²SCAN single point with band energies (10 atoms, 512 k-points, bands at 115 k-points, spin-polarised): 28 s on 16 vCPUs (AMD EPYC).", "r²SCAN single point with density of states (10 atoms, 147 k-points, 1,176-point k-mesh for the density of states, spin-polarised): 28 s on 16 vCPUs (AMD EPYC).", "r²SCAN+SOC single point with density of states (10 atoms, 147 k-points, 1,176-point k-mesh for the density of states): 79 s on 16 vCPUs (AMD EPYC).", "Together these used 2.1 vCPU-hours."]}}